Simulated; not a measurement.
{"formula": "NaLiTlBr3", "space_group": "P2_1/m", "property": "band gap", "method": {"name": "HSE06, without phonons or spin–orbit coupling, but for the values that name the coupling", "program": "dft", "known_error": "In our tests on ten halides of Tl or Pb, HSE06 without spin–orbit coupling missed the measured gap by 0.3 eV on average, either way."}, "notes": ["The change that spin–orbit coupling makes to the gap is from HSE06 made self-consistent with it.", "In our tests on five halides of Tl or Pb, HSE06's gap with the coupling was 0.4 to 1.0 eV narrower than the measured one.", "Coordinates of k are in the reciprocal axes of the conventional cell."], "values": {"band_gap_eV": 4.47, "gap_type": "direct", "valence_top_at": "zone-boundary point k = (0.5, 0, −0.5)", "conduction_bottom_at": "zone-boundary point k = (0.5, 0, −0.5)", "least_direct_gap_eV": 4.47, "band_gap_with_spin_orbit_eV": 4.19, "least_direct_gap_with_spin_orbit_eV": 4.19}, "structure": {"cell": {"a": 8.769, "b": 4.318, "c": 9.519, "beta": 104.9}, "sites": [["Na", "2e", 0.1626, 0.25, 0.1362], ["Li", "2e", 0.594, 0.25, 0.6097], ["Tl", "2e", 0.7039, 0.25, 0.2284], ["Br", "2e", 0.0468, 0.25, 0.8238], ["Br", "2e", 0.3046, 0.25, 0.4672], ["Br", "2e", 0.607, 0.25, 0.8714]], "relaxed_in": "r²SCAN+rVV10", "starting_structure": "a calculated one from the Alexandria database"}, "ground_state": {"method": "r²SCAN+rVV10", "program": "dft", "energy_above_hull_meV_per_atom": 39, "band_gap_eV": 4.03, "band_gap_with_spin_orbit_eV": 3.72, "magnetic_order": "none"}, "run_times": {"this_property": ["HSE06 single point with band energies, 2 runs (12 atoms): 5 s (12 k-points, bands at 1 k-point) and 14 s (18 k-points, bands at 5 k-points) on 16 vCPUs.", "HSE06+SOC single point with band energies (12 atoms, 12 k-points, bands at 1 k-point): 46 s on 16 vCPUs (Intel Xeon).", "Together these used 17 vCPU-minutes."]}}